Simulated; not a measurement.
{"material": "amorphous Si₆₈Nb₂₇La₅ oxide", "nominal_atomic_percent": {"La": 1.61, "Nb": 8.68, "O": 67.85, "Si": 21.86}, "how_its_cells_were_made": "The learned potential PET-MAD-S 1.6 cooled 6 melts of about 98 atoms (starting temperature 4100 to 4500 K) at 90 to 99 K/ps, with its pressure corrected to DFT's, to 45% of their starting temperature, and then to 300 K in a few ps. VASP, in r²SCAN+rVV10 without spin, then relaxed each glass's atoms and volume at 0 K. Springs kept the hot anions from pairing. So fast a quench leaves more disorder than a real glass has, and the composition may really crystallise or unmix.", "cell": "Number 2 of 6. One cell's values scatter about the glass's.", "atoms_in_the_cell": {"La": 2, "Nb": 8, "O": 67, "Si": 22}, "structure": {"method": "A learned potential's quench, last relaxed in r²SCAN+rVV10 by our DFT code.", "cubic_cell_side_angstrom": 11.429, "positions_angstrom": {"La": [[9.81, 9.69, 1.33], [8.22, 4.28, 0.12]], "Nb": [[6.32, 1.81, 1.52], [9.88, 4.25, 7.97], [10.51, 6.47, 1.96], [6.41, 10.29, 1.01], [10.68, 7.1, 9.63], [8.96, 0.55, 5.58], [0.59, 0.6, 3.45], [7.44, 9.05, 4.17]], "O": [[1.73, 5.38, 0.36], [0.88, 6.21, 2.63], [4.81, 5.66, 6.74], [0.25, 10.55, 2.49], [8.21, 4.78, 9.11], [8.47, 6.05, 1.78], [10.91, 0.51, 4.82], [9.64, 2.15, 0.11], [5.17, 8.8, 1.29], [10.33, 4.3, 1.45], [7.55, 8.87, 6.08], [3.29, 9.21, 3.12], [8.99, 3.97, 6.56], [8.12, 4.78, 4.03], [10.95, 5.12, 10.28], [8.69, 10.48, 4.33], [4.87, 4.33, 9.02], [7.66, 0.34, 1.5], [3.51, 10.14, 5.53], [2.27, 0.71, 4.36], [1.94, 4.35, 9.46], [3.02, 10.11, 0.63], [9.6, 0.23, 7.15], [10.43, 9.0, 9.23], [5.21, 0.19, 1.65], [0.3, 4.05, 7.38], [2.76, 0.13, 9.74], [9.03, 2.23, 4.52], [1.17, 7.21, 9.5], [5.92, 10.81, 10.62], [5.52, 3.06, 6.84], [3.1, 9.0, 9.61], [10.5, 0.13, 10.16], [0.88, 9.95, 10.7], [4.66, 4.78, 0.21], [5.31, 8.27, 7.35], [2.85, 0.6, 7.05], [7.13, 0.97, 6.13], [7.49, 7.19, 8.06], [3.79, 6.56, 9.91], [7.25, 7.18, 3.92], [9.8, 2.58, 9.02], [1.38, 2.02, 8.53], [5.67, 9.61, 4.16], [6.58, 2.55, 11.35], [0.77, 10.87, 8.22], [3.0, 3.75, 7.19], [2.91, 7.31, 7.54], [7.77, 2.97, 2.25], [6.44, 2.79, 4.41], [4.89, 3.02, 2.13], [10.78, 7.48, 0.46], [7.65, 9.25, 2.21], [8.82, 6.91, 10.36], [6.04, 5.38, 2.36], [2.78, 7.54, 1.22], [8.09, 9.82, 11.09], [10.21, 6.31, 8.08], [3.37, 5.25, 2.44], [6.37, 6.09, 10.28], [11.38, 1.95, 2.25], [0.69, 3.02, 11.38], [4.09, 7.63, 5.13], [10.0, 7.85, 2.97], [8.06, 0.69, 9.71], [4.66, 1.11, 5.25], [7.19, 9.82, 8.5]], "Si": [[7.93, 3.19, 3.88], [4.72, 4.59, 1.82], [7.44, 5.87, 3.03], [3.58, 8.9, 1.55], [3.31, 0.31, 5.54], [4.13, 9.11, 4.48], [1.66, 3.55, 8.08], [9.49, 1.38, 10.02], [4.87, 5.43, 10.19], [2.49, 10.17, 10.55], [5.94, 1.97, 5.72], [2.72, 7.5, 9.15], [2.21, 6.11, 1.71], [1.96, 0.54, 8.38], [11.3, 10.34, 9.46], [0.96, 4.49, 10.72], [4.55, 4.2, 7.43], [4.29, 7.19, 6.69], [10.89, 2.84, 1.0], [7.36, 10.65, 9.87], [6.89, 8.59, 7.52], [7.7, 6.3, 9.35]]}}, "density": {"method": "The volume that VASP's r²SCAN+rVV10 gave after the learned potential's quench.", "known_error": "It was 4% from the measured density (root mean square) in 45 oxide glasses and dense films.", "g_per_cm3": 3.02}, "thermal_conductivity": {"method": "Calculated by the harmonic theory of Allen and Feldman, in r²SCAN+rVV10 without spin, by our plane-wave PAW DFT code. That relaxed the cell's atoms again at its volume, to 0.003 eV/Å, and found its force constants by perturbation theory, at 500 eV and Γ. They were interpolated to 4×4×4 wavevectors, with the long-ranged forces of the Born charges. A mode's diffusivity sums its couplings to the others by the heat flux, and we gave that sum's delta function a Gaussian's standard deviation of 1.4 meV, which is four spacings of the lower half of the modes. The modes have Bose–Einstein statistics, and the structure is frozen at every temperature. Anharmonicity, the long free paths of sound waves, any electrons' heat and a film's interfaces are left out.", "known_error": "It usually reads low, and it failed its check on films. For about 55 bulk oxide glasses at room temperature, it gave a median 0.8 of the measured value, and 0.65 to 1.1 for eight in ten. About a quarter of those were measured as diffusivities, which we multiplied by our own heat capacities. For 19 oxide and nitride films the median was 0.8 too, but that range was 0.5 to 1.6, and it predicted the changes between one laboratory's films no better than assuming none. In–Zn and In–Ga–Zn oxides read 0.45 to 0.75, and no oxide of Hf or Zr could be checked. Other temperatures are nearly unchecked, and the cold values can be much lower still, as Si₃N₄'s was at 100 K.", "cautions": ["Some of these results are doubtful; see the notes after them."], "at_300_k_w_per_m_k": 0.712, "along_x_y_and_z_at_300_k_w_per_m_k": [0.672, 0.793, 0.67], "by_temperature_w_per_m_k": {"100 K": 0.383, "150 K": 0.51, "200 K": 0.598, "250 K": 0.663, "300 K": 0.712, "400 K": 0.78, "500 K": 0.824, "600 K": 0.853}, "notes_on_the_results": {"cautions": ["In this cell, some interpolated modes away from Γ are imaginary, and are left out."]}}, "dielectric_response": {"method": "Perturbation theory in r²SCAN+rVV10 by our DFT code, on a shifted 2×2×2 mesh, with the ions' part from the harmonic modes at Γ. One soft mode can dominate that part in a cell.", "known_error": "These weren't themselves checked against measurements. In 356 oxide cells both constants were a median 2% above those of a method in VASP, whose static constant erred by about 25% against measured oxides. That one was 1.6 to 1.8 times too high for five of nine films with much La or Zr, and only 0.4 to 0.6 of the four highest measured constants, those of Nb₂O₅, SrTa₂O₆, LaLuO₃ and a bismuth borate.", "electronic_dielectric_constant": 2.69, "static_dielectric_constant": 7.28, "mean_born_charges_e": {"La": 3.81, "Nb": 4.7, "O": -1.82, "Si": 3.48}}, "run_times": ["r²SCAN+rVV10 relaxation, perturbation theory with a field and Allen–Feldman sums in our DFT code (99 atoms): 477 s on 16 vCPUs (AMD EPYC)."]}